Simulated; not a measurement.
{"formula": "Rb2AmCl6", "space_group": "I4/m", "property": "refractive index and optical absorption", "method": {"name": "r²SCAN+rVV10 by independent particles, moved to HSE06's gap, without excitons, local fields, phonons or spin–orbit coupling", "program": "dft", "known_error": "In our test on PbTe, whose gap spin–orbit coupling nearly closes, this method falsely made it a solar cell of 28% efficiency."}, "notes": ["Spin–orbit coupling, which is left out, splits a partly filled f shell, and may change the gap and this spectrum markedly.", "The onsets share the error of HSE06's gap. We have no test on such magnets, and in our tests on four magnetic dioxides of actinides HSE06 missed the measured gap by 0.3 eV on average.", "The remaining notes are on the crystal's structure and ground state.", "Nearly all the compounds of Am from which the hull is built are copies of like elements' compounds, so a missing competing phase is likelier than usual.", "A partly filled 5f shell has several states in r²SCAN, and a calculation can end in one that is up to 0.1 eV per atom above the lowest, with another gap and another ranking of the magnetic orders. An order of the 5f electrons can distort a crystal far more here than it really does: in our tests it strained a cubic one by 3.5%. In our tests against measurement, r²SCAN bound trivalent americium too weakly, by about 0.8 eV for each Am atom, and tetravalent by 0.4. So it can make americium divalent where it really isn't.", "r²SCAN puts the filled 5f levels of americium too high and the empty ones too low, so the real gap may be much wider than r²SCAN's, as it was by 1.5 to 2 eV in our tests of three dioxides.", "The ground state's band edges weren't searched for again with spin–orbit coupling, so its gap with that may be too wide. The ground state's two gaps alone don't show whether spin–orbit coupling has inverted the bands.", "With spin–orbit coupling a gap in r²SCAN+rVV10 is usually too narrow, unless the bands are inverted, so it needn't be nearer the real one than the gap without.", "r²SCAN+rVV10 can choose the wrong magnetic order, or give one to a crystal that really has none."], "caution": "Some of these results are doubtful; see the notes after them.", "values": {"refractive_index_at_long_wavelengths": 1.84, "electronic_permittivity": 3.38, "refractive_index_at_589_nm": 1.77, "refractive_index_at_589_nm_by_polarisation": {"across c": 1.85, "along c": 1.62}, "birefringence_at_long_wavelengths": 0.058, "birefringence_at_589_nm": 0.3, "abbe_number": null, "onset_of_direct_absorption_at_1_per_μm_eV": 1.87, "onset_above_band_gap_eV": 0.05, "onset_of_direct_absorption_at_10_per_μm_eV": 2.05, "direct_absorption_at_589_nm_per_μm": 6.6, "efficiency_of_an_ideal_solar_cell_0.5_μm_thick_by_direct_absorption_percent": 22.0}, "structure": {"cell": {"a": 7.049, "c": 10.832}, "sites": [["Rb", "4d", 0, 0.5, 0.25], ["Am", "2a", 0, 0, 0], ["Cl", "4e", 0, 0, 0.2443], ["Cl", "8h", 0.2102, 0.2963, 0]], "relaxed_in": "r²SCAN+rVV10", "starting_structure": "a guess, made by putting other elements into another crystal's structure, with its cell estimated from like compounds, by learned potentials and a fit to DFT's volumes"}, "ground_state": {"method": "r²SCAN+rVV10", "program": "dft", "energy_above_hull_meV_per_atom": 14, "magnetic_order": "antiferromagnetic"}, "notes_on_the_results": {"notes": ["Spin–orbit coupling takes much of r²SCAN+rVV10's gap, so this spectrum, which lacks it, may be far from the real one.", "Every transition is moved up by 1.20 eV, which makes the least direct gap 1.84 eV, as in HSE06. That is also its band gap, to within 0.02 eV.", "The transition across r²SCAN+rVV10's least direct gap is weak: its Kane energy 2|p|²/m is 0.01 eV, as a mean over polarisations (0.00 across c and 0.03 along c). No transition at that point up to 3.0 eV higher has a mean Kane energy of 1 eV.", "Some polarisation reaches 1 per μm at 1.84 eV, and at 1.99 eV all of them do, a spread of 0.14 eV. By axis, it is first reached at 1.98 eV across c and 1.84 eV along c.", "Up to 9 eV, the mean ε₂, smoothed by 0.1 eV, has 6 peaks, of which the lowest in energy and the most prominent are 0.99 at 2.1 eV, 1.7 at 5.1 eV, 2.8 at 7.1 eV and 2.7 at 8.8 eV.", "Light of 589 nm lies above the direct gap, so the index there is the real part of a complex one, which we haven't tested and which can change fast with the wavelength. The mean index doesn't rise from 656 nm to 486, where it is 2.07 and 1.96, so it has no Abbe number.", "Sunlight (AM1.5G) offers 19.0 mA/cm² above the band gap of 1.82 eV, of which a film 500 nm thick on a mirror, with no reflection at its front, absorbs 15.7. With only the radiative loss of a perfect absorber with that gap, a film's efficiency would be 22.0%. That is as uncertain as the absorption near the edge.", "The shift exceeds the gap that it corrects, so the strength of the absorption near the edge is uncertain. Where that absorption is strong, the index is uncertain too, even at long wavelengths. In a magnet one shift for all transitions is crude, and those within an ion's own shell, which colour many such crystals, are missing. With Am, spin–orbit coupling could lower the edge by anything from almost nothing to about 1.2 eV, and no value from this spectrum is corrected for that. If p, d or f levels of Am form a band edge, spin–orbit coupling mixes them, which can brighten a weak or forbidden transition, though not one that parity forbids, and can shrink the spread between polarisations. r²SCAN+rVV10 misplaces the f levels of Am, so the transitions from or to them are unreliable.", "The order of its spins splits polarisations that the given structure makes alike, so the spread of the onsets is unsure, and the birefringence may owe something to that order.", "The remaining notes are on the crystal's structure and ground state.", "The crystal's relaxation began in space group C2/m with 9 atoms in the primitive cell, and ended within 0.03 Å of the higher symmetry of space group I4/m.", "The ground state's moments on americium are the spins alone, without the orbital moments that spin–orbit coupling brings. The real moments on americium, and their order, may be quite different, or they may vanish."]}, "run_times": {"this_property": ["HSE06 single point with band energies, 2 runs (36 atoms, 9 k-points, bands at 7 k-points, spin-polarised): 41 to 43 min each on 32 vCPUs (Intel Xeon).", "PBEsol+U single point, 2 runs (36 atoms, 4 k-points, spin-polarised): 1.8 to 2.7 min each on 4 vCPUs (Intel Xeon).", "PBEsol+U search for the lowest filling of the orbitals (36 atoms, 4 k-points, spin-polarised, light settings): 20 min on 4 vCPUs (Intel Xeon).", "r²SCAN+rVV10 single point with independent-particle optics (36 atoms, 64 k-points, 236 empty bands, k·p interpolation between the k-points, spin-polarised): 2.3 h on 32 vCPUs (Intel Xeon).", "r²SCAN+rVV10 single point with independent-particle optics (36 atoms, 64 k-points, 1 k-point for the optics, 104 empty bands, spin-polarised): 9.0 min on 16 vCPUs (Intel Xeon).", "Together these used 123 vCPU-hours."]}}